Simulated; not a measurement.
{"formula": "Zn2SnSiN4", "space_group": "Pmn2_1", "property": "Pockels effect", "method": {"name": "r²SCAN perturbation theory for χ⁽²⁾, the Raman tensors, the Born charges and the vibrations at Γ, in a clamped cell at 0 K and at low optical frequency", "program": "The DFT code, with our own scripts for combining those by Veithen, Gonze and Ghosez's formula", "known_error": "In our tests on ten bulk crystals with gaps over 1.5 eV in r²SCAN, a main entry was typically 16% from the measured one and 0.6 to 1.3 times it, but three or four times off against films of AlN and GaN, and other entries were rougher."}, "notes": ["r is in Voigt's notation, with x, y and z along a, b and c. Symmetry gives the entries that aren't listed, and all change sign in the inverted crystal.", "Each largest value is over all polarisations of the light and directions of the field. The field's sense, which isn't given, is the one that makes r positive, and its parts' signs follow that.", "A field E changes the refractive index n by −n³rE/2.", "The values leave out spin–orbit coupling.", "The remaining notes are on the crystal's structure and ground state.", "The gap in r²SCAN is typically 20 to 30% too narrow, by our tests."], "values": {"largest_r_pm_per_V": 0.6, "largest_n3r_pm_per_V": 8.09, "largest_n3r_over_the_permittivity_along_the_field_pm_per_V": 0.73, "of_the_largest_r": {"light_polarised": "along a", "field": "along c", "electrons_part_pm_per_V": -0.03, "ions_part_pm_per_V": 0.63, "clamped_permittivity_along_the_field": 11.1, "vibrations_that_give_most": [{"frequency_cm-1": 505, "part_pm_per_V": 0.24, "kinetic_energy": "85% on N and 11% on Si"}, {"frequency_cm-1": 346, "part_pm_per_V": 0.14, "kinetic_energy": "38% on N, 36% on Si, 14% on Zn and 12% on Sn"}, {"frequency_cm-1": 359, "part_pm_per_V": 0.09, "kinetic_energy": "46% on Si, 34% on N and 18% on Zn"}]}, "r_pm_per_V": {"r13": -0.6, "r23": -0.57, "r42": -0.22, "r51": -0.13, "r33": 0.07}, "electrons_parts_pm_per_V": {"r13": 0.03, "r23": 0.01, "r42": 0.01, "r51": 0.03, "r33": -0.53}, "ions_parts_pm_per_V": {"r13": -0.63, "r23": -0.58, "r42": -0.24, "r51": -0.17, "r33": 0.6}, "refractive_indices_for_light_polarised": {"along a": 2.381, "along b": 2.329, "along c": 2.397}}, "structure": {"cell": {"a": 6.348, "b": 5.623, "c": 5.256}, "sites": [["Zn", "4b", 0.2486, 0.1654, 0], ["Sn", "2a", 0, 0.347, 0.5001], ["Si", "2a", 0, 0.6733, 0.0013], ["N", "2a", 0, 0.3771, 0.8934], ["N", "2a", 0, 0.6765, 0.3331], ["N", "4b", 0.2246, 0.8224, 0.8881]], "relaxed_in": "r²SCAN", "starting_structure": "a calculated one from the Alexandria database"}, "ground_state": {"method": "r²SCAN", "program": "dft", "energy_above_hull_meV_per_atom": 21, "magnetic_order": "none"}, "notes_on_the_results": {"notes": ["The electrons' response keeps r²SCAN's own gap, which is about 1.6 eV on its k-mesh, though a mesh can miss the band edges. The cell is clamped, as above its acoustic resonances, so the part that a piezoelectric strain adds is left out.", "The product n³r is largest for about the same light and field as r.", "The ratio of n³r to the clamped permittivity along the field is largest for about the same light and field as r."]}, "run_times": {"this_property": ["r²SCAN DFPT Raman tensors and χ⁽²⁾ with their ground state (16 atoms, 80 k-points, 448-point k-mesh for the density and further k-points of its own for the field's response): 4.0 min on 16 vCPUs (AMD EPYC).", "r²SCAN DFPT Γ-point phonons, permittivity and Born charges with their ground state (16 atoms, 96 k-points, further k-points of its own for the field's response): 69 s on 16 vCPUs (AMD EPYC).", "Together these used 83 vCPU-minutes."]}}